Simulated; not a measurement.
{"film": "amorphous InGaZnO₄ of low density (5.53 g/cm³)", "defect": "an oxygen vacancy", "method": "Plane-wave PAW DFT in VASP 6.6.1, with the potentials In_d, Ga_d_GW, Zn, O and H, at 450 eV, in a periodic amorphous cell of about 72 metal atoms, made self-consistent at the one k-point (¼, ¼, ¼). Each run begins with a rough one in PBEsol, which in a charged cell gives a BRMIX warning, as it starts from neutral atoms. Every run is a single point at a structure that r²SCAN relaxed in our DFT code, in a cell that a learned potential had quenched. A defect's structure is a minimum from a search about one site. It needn't be the lowest there, nor its charge the stable one. The cell has one defect for about 100 O, and a uniform background cancels any charge. Its O are matched to the perfect film's by the least movement, which also names any vacant site, and a distance from the defect is from the nearest of that site and its H. The O K edge is the absorption of X-rays by one O's 1s electron, in the dipole approximation, as the mean of three polarisations. The cell is made self-consistent, without spin, with a whole 1s electron or half of one taken from that O and from the cell, in the meta-GGA r²SCAN or LAK. With that density held, the empty levels are found at four special k-points. A line's energy is its level, plus the cost in total energy of the whole hole in the same functional, plus one constant for each method, which puts crystalline ZnO's highest peak at 537.6 eV, the median of seven published spectra, which span 1.1 eV. Lines are Gaussians, 1 eV wide at half height, and there are no vibrations or excitations of a second electron. Everything is for 528 to 548 eV. The edge is where the cross-section first reaches 0.25 Mb, the mean energy is weighted by it, and a peak is a maximum that stands out by 3% of the highest. An initial-state shift is the depth of r²SCAN's 1s level with no hole, less the mean in the perfect cell. For that, the levels of the half of the atoms that lie furthest from the defect are aligned with the perfect cell's. The O is the hydroxyl's, or at a vacancy the one within 4 Å whose level the vacancy changes most, up or down. It's compared with the O at the same site of the perfect film. A film's spectrum would be the mean over all its O. The initial-state shifts aren't corrected for the charged defect's periodic images or background. In, Ga and Zn count as bonded to O within 2.65, 2.35 and 2.5 Å, and to H within 2.45, 2.2 and 2.25, and H to O within 1.3.", "film's_making": "The film is modelled by 8 cubic, periodic and stoichiometric cells of 168 atoms, with no surface and no hydrogen of their own. A learned potential cooled each from a melt, at 10 K/ps from 1,900 to 700 K, in a swollen box that it then released, which left it less dense, with wider voids. r²SCAN relaxed the cells to zero pressure, though a cube keeps a shear stress of about 1 GPa, and aged them: it put a vacancy (neutral, and +2) or a proton at each O, or a hydride beside each metal atom, relaxed, undid that and relaxed again, and kept any form that was over 0.04 eV lower with no O–O or metal–metal bond. A wider search can still find lower ones. A sputtered or ALD film isn't made so, and its structure may differ.", "known_errors": "At three sites in r²SCAN with a whole hole, a 3×3×3 mesh in place of the four k-points changed the cross-section by 1% on average, and moved the edge and peaks by at most 0.1 eV, though a faint peak can come or go. No larger cell was tried, and no second code has repeated a spectrum.", "lab_check": "Six measured peaks of crystalline β-Ga₂O₃, In₂O₃ and Mg(OH)₂ were compared with our nearest ones. On the scale that we had fixed beforehand, from the highest peaks of ZnO and MgO, r²SCAN's with a whole hole were 1.0 eV off on average, or 30% of the peaks' spacing, which misses our bar of 15%. That matched different peaks of MgO, so after seeing the spectra we set the scale here on ZnO alone. On it the miss is 0.5 eV (15%) with a whole hole in either functional, which is no fresh test. Half a hole does as well on the oxides, but gives no separate first peak in the hydroxide. The heights weren't checked, and we found no measured spectrum of a film like these or of a defect.", "series": "O K edges: oxygen vacancies in amorphous InGaZnO₄ of low density (5.53 g/cm³)", "cell": {"name": "cell 8, site 85", "atoms_with_no_defect": "In24 Ga24 Zn24 O96", "side_Å": 13.19, "film's_density_g/cm³": 5.53}, "charge": "+2", "metals_about_the_vacant_site_in_the_perfect_film": "In2Zn", "atoms_within_4_Å_of_the_defect_or_described_below,_by_their_numbers_in_this_cell,_xyz_in_Å": "the vacant site: 0.00 0.00 0.00; In 15: -0.75 -2.09 -0.15; In 21: -0.97 1.94 -0.98; O 135: -2.19 -0.91 0.71; O 130: 1.18 2.15 -0.32; Zn 57: 2.46 0.81 0.12; O 72: 1.12 -2.39 0.78; O 152: -0.21 1.06 -2.67; O 149: -2.10 -1.49 -1.96; O 124: -2.01 2.48 0.91; O 116: 2.76 0.19 1.88; O 127: -3.14 1.39 -1.26; Zn 69: 2.43 -1.76 2.10; Zn 61: -1.48 -0.18 -3.36; O 136: -1.80 0.52 3.17; O 81: -0.03 -3.26 -1.77; O 153: 3.53 0.01 -1.22; Ga 41: -3.13 -0.41 2.27; In 12: -3.74 -0.72 -0.80; O 118: 0.99 -1.01 3.68; Zn 56: 1.21 3.61 1.22", "O": "atom 130", "is": "the most changed O within 4 Å", "neighbours_(and_how_many_O_each_metal_has)": "Zn at 1.91 Å (3 O), Ga at 1.93 Å (4 O), Zn at 2.12 Å (4 O), In at 2.26 Å (5 O)", "from_the_defect_Å": 2.48, "in_the_perfect_film": "Ga at 1.84 Å (4 O), Zn at 1.98 Å (4 O), Zn at 1.99 Å (4 O), In at 2.28 Å (6 O)", "moved_from_there_Å": 0.22, "initial-state_shift_in_r²SCAN_eV": 0.86, "of_which_the_change_from_the_perfect_film_eV": 0.78, "absorption_in_the_perfect_film": {"cross-section_in_Mb_at_every_0.5_eV_from_528_eV": {"r²SCAN, whole hole": "0.00 0.00 0.00 0.00 0.00 0.00 0.01 0.05 0.14 0.28 0.46 0.66 0.94 1.13 1.01 0.82 0.76 0.75 0.80 0.95 1.07 1.09 0.96 0.74 0.60 0.49 0.38 0.30 0.28 0.30 0.32 0.35 0.35 0.33 0.32 0.31 0.32 0.34 0.33 0.33 0.39", "r²SCAN, half a hole": "0.00 0.00 0.00 0.00 0.00 0.01 0.04 0.09 0.16 0.24 0.34 0.50 0.80 1.08 1.06 0.89 0.83 0.84 0.89 0.97 1.12 1.34 1.32 1.12 0.91 0.70 0.52 0.42 0.40 0.41 0.43 0.43 0.41 0.39 0.37 0.36 0.38 0.38 0.37 0.40 0.44", "LAK, whole hole": "0.00 0.00 0.00 0.00 0.00 0.00 0.02 0.07 0.17 0.32 0.48 0.68 0.98 1.10 0.95 0.78 0.72 0.73 0.79 0.91 0.98 1.00 0.92 0.72 0.57 0.46 0.37 0.29 0.27 0.28 0.31 0.34 0.35 0.33 0.32 0.32 0.33 0.33 0.31 0.32 0.38"}, "peaks_in_eV_(and_Mb)": {"r²SCAN, whole hole": "534.5 (1.13), 538.3 (1.10), 543.8 (0.35)", "r²SCAN, half a hole": "534.7 (1.11), 538.7 (1.37)", "LAK, whole hole": "534.4 (1.11), 538.4 (1.00), 543.8 (0.35)"}, "edge_eV": {"r²SCAN, whole hole": 532.4, "r²SCAN, half a hole": 532.57, "LAK, whole hole": 532.29}, "mean_energy_eV": {"r²SCAN, whole hole": 538.59, "r²SCAN, half a hole": 538.96, "LAK, whole hole": 538.53}}, "absorption_with_the_defect": {"cross-section_in_Mb_at_every_0.5_eV_from_528_eV": {"r²SCAN, whole hole": "0.00 0.00 0.00 0.00 0.00 0.00 0.01 0.05 0.19 0.49 0.80 0.89 0.91 1.12 1.36 1.25 0.86 0.59 0.51 0.54 0.61 0.69 0.74 0.73 0.64 0.52 0.44 0.38 0.33 0.31 0.29 0.28 0.29 0.32 0.34 0.34 0.34 0.34 0.35 0.33 0.33", "r²SCAN, half a hole": "0.00 0.00 0.00 0.00 0.00 0.01 0.04 0.13 0.25 0.42 0.59 0.73 0.86 1.11 1.44 1.43 1.12 0.85 0.74 0.71 0.74 0.84 0.98 0.98 0.82 0.68 0.57 0.49 0.45 0.40 0.36 0.34 0.36 0.37 0.38 0.38 0.39 0.40 0.38 0.37 0.37", "LAK, whole hole": "0.00 0.00 0.00 0.00 0.00 0.01 0.03 0.10 0.28 0.59 0.82 0.84 0.89 1.13 1.31 1.07 0.72 0.55 0.51 0.54 0.61 0.69 0.73 0.72 0.63 0.50 0.42 0.36 0.31 0.29 0.27 0.27 0.30 0.33 0.34 0.33 0.33 0.34 0.34 0.32 0.32"}, "peaks_in_eV_(and_Mb)": {"r²SCAN, whole hole": "535.1 (1.38), 539.2 (0.74)", "r²SCAN, half a hole": "535.2 (1.49), 539.2 (1.01)", "LAK, whole hole": "535.0 (1.31), 539.1 (0.74)"}, "edge_eV": {"r²SCAN, whole hole": 532.12, "r²SCAN, half a hole": 531.99, "LAK, whole hole": 531.95}, "mean_energy_eV": {"r²SCAN, whole hole": 538.28, "r²SCAN, half a hole": 538.54, "LAK, whole hole": 538.21}}, "change_from_the_perfect_film_eV": {"edge": {"r²SCAN, whole hole": -0.28, "r²SCAN, half a hole": -0.57, "LAK, whole hole": -0.34}, "mean energy": {"r²SCAN, whole hole": -0.31, "r²SCAN, half a hole": -0.43, "LAK, whole hole": -0.32}}, "run_times": ["r²SCAN ground state, with core levels and field gradients, in VASP, 2 runs (167 to 168 atoms): 681 to 925 s each on 16 vCPUs (AMD EPYC).", "r²SCAN single point with a core hole, and its absorption at that density, in VASP, 2 runs (167 to 168 atoms): 3,024 to 3,376 s each on 16 vCPUs (AMD EPYC).", "r²SCAN single point with half a core hole, and its absorption at that density, in VASP, 2 runs (167 to 168 atoms): 2,524 to 3,130 s each on 16 vCPUs (AMD EPYC).", "LAK single point with a core hole, and its absorption at that density, in VASP, 2 runs (167 to 168 atoms): 2,470 to 2,658 s each on 16 vCPUs (Intel Xeon).", "LAK ground state, with core levels and field gradients, in VASP, 2 runs (167 to 168 atoms): 1,030 to 1,311 s each on 16 vCPUs (Intel Xeon)."]}